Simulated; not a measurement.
{"formula": "C12H10O2S2", "space_group": "P2_1/c", "property": "refractive index and optical absorption", "method": {"name": "r²SCAN+rVV10 by independent particles, moved to HSE06's gap, without excitons, local fields, phonons or spin–orbit coupling", "program": "dft", "known_error": "In our tests on three crystals of molecules or rare-gas atoms the refractive index was 6 to 9% too high, partly because their relaxed cells are denser than the measured ones."}, "notes": ["Local fields, which are strong in a molecule or a molecular ion, would lower the index most along its bonds, and can halve the birefringence, though they hardly changed a carbonate's.", "The onsets rest on HSE06's gap, which is too narrow in such crystals, and leave out excitons, which lower a real edge and so take back much of that error, or reverse it. In our two tests, that gap lay 0.3 and 0.4 eV above the measured edge of absorption.", "Coordinates of k are in the reciprocal axes of the conventional cell.", "The remaining notes are on the crystal's structure and ground state.", "In a crystal of molecules, the gap in r²SCAN+rVV10 was typically 35 to 45% narrower than by G₀W₀ in our tests."], "values": {"refractive_index_at_long_wavelengths": 1.87, "electronic_permittivity": 3.49, "refractive_index_at_589_nm": 1.94, "refractive_index_at_589_nm_by_polarisation": {"at 44° from c": 1.77, "along b": 1.97, "at 27° from a": 2.06}, "birefringence_at_long_wavelengths": 0.263, "birefringence_at_589_nm": 0.284, "abbe_number": 16, "onset_of_direct_absorption_at_1_per_μm_eV": 3.9, "onset_above_band_gap_eV": 0.1, "onset_of_direct_absorption_at_10_per_μm_eV": 4.03, "direct_absorption_at_589_nm_per_μm": 0, "efficiency_of_an_ideal_solar_cell_0.5_μm_thick_by_direct_absorption_percent": 0.1}, "structure": {"cell": {"a": 5.464, "b": 6.115, "c": 16.63, "beta": 106.98}, "sites": [["C", "4e", 0.0087, 0.2197, 0.0838], ["C", "4e", 0.0822, 0.0997, 0.0151], ["C", "4e", 0.16, 0.0881, 0.6187], ["C", "4e", 0.325, 0.7421, 0.2014], ["C", "4e", 0.3576, -0.0094, 0.5957], ["C", "4e", 0.4502, 0.6998, 0.1422], ["H", "4e", 0.0679, 0.2133, 0.963], ["H", "4e", 0.2851, 0.0559, 0.038], ["H", "4e", 0.3575, 0.6249, 0.746], ["H", "4e", 0.3986, 0.1969, 0.8666], ["H", "4e", 0.4339, 0.0587, 0.548], ["O", "4e", 0.1709, 0.6611, 0.3909], ["S", "4e", 0.0943, 0.5537, 0.1997]], "relaxed_in": "r²SCAN+rVV10", "starting_structure": "a measured one from the Crystallography Open Database"}, "ground_state": {"method": "r²SCAN+rVV10", "program": "dft", "energy_above_hull_meV_per_atom": 203, "magnetic_order": "none"}, "notes_on_the_results": {"notes": ["Every transition is moved up by 0.74 eV, which makes the least direct gap 3.87 eV, as in HSE06. The band gap in HSE06 is 3.80 eV, and without phonons nothing is absorbed between the two.", "The transition across r²SCAN+rVV10's least direct gap, at a point near k = (0.5, 0.13, 0), is weak: its Kane energy 2|p|²/m is 0.01 eV, as a mean over polarisations. The first transition at that point whose mean Kane energy is 1 eV or more lies 0.39 eV higher.", "The polarisations' onsets lie close together: their spread, from where one reaches 1 per μm to where all do, is 0.02 eV.", "Up to 11 eV, the mean ε₂, smoothed by 0.1 eV, has peaks of 6.1 at 4.5 eV, 3.2 at 6.7 eV and 2.1 at 8.3 eV.", "The remaining notes are on the crystal's structure and ground state.", "Its volume ends 7% smaller than in the measured structure from which it began. The calculation leaves out thermal and zero-point expansion."]}, "run_times": {"this_property": ["HSE06 single point with band energies (52 atoms, 12 k-points, bands at 8 k-points): 41 s on 16 vCPUs (Intel Xeon).", "r²SCAN+rVV10 single point with independent-particle optics (52 atoms, 40 k-points, 20-point k-mesh for the optics, 210 bands, k·p interpolation between the k-points): 30 s on 16 vCPUs (Intel Xeon).", "r²SCAN+rVV10 single point with independent-particle optics (52 atoms, 40 k-points, 1 k-point for the optics, 74 empty bands): 28 s on 16 vCPUs (Intel Xeon).", "Together these used 26 vCPU-minutes."]}}